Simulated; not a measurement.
{"series": "Selective deposition: butanal on each surface", "what_changes": "the surface", "about": "These values are gathered from the members' own records, and the series may have further members that aren't given here. A pair of members is compared in the methods that have both. The methods disagree on it if two put it in opposite orders, each by more than any stated margin, and it's otherwise too close to tell if one is within that margin. Signs are counted likewise. A percentage is null where the mean size is within the margin. Agreement between methods doesn't show that they're right.", "quantities": [{"quantity": "the whole molecule's adsorption energy, in eV", "methods_and_checks": ["Plane-wave PAW DFT on slabs in the DFT code. Learned potentials proposed the structures, r²SCAN+rVV10 converged them, and any other method is a single point on those. Energies have no zero-point terms. The fastest of the searched reactions is taken for each member, by transition-state theory at 250 °C and 10 Pa, so its sort can change along the series. No rate can exceed the gas's collisions with a site. A star marks what is bound to the surface, and an amorphous face is one small patch, whose sites may not be typical. A product can fall back until its by-product leaves, or until a further step uses it up, which is assumed to take a second. An H atom that splits off an arriving molecule on a metal is assumed not to return. This method's transition states missed our check against measurements: r²SCAN+rVV10 put 18 of 19, mostly of small molecules on silicon and metals, lower against the gas than experiments do, and was off by 0.38 eV on average (76% of their mean size, or 3.7 decades in a rate at 250 °C), and rev-vdW-DF2 by 0.30 eV (59%). A second check judged r²SCAN+rVV10's mean errors by pass marks that we fixed beforehand. Its measurements are mostly of small molecules, and its desorptions mostly of weakly bound ones, near 200 K. The 55 free-energy barriers to desorption from metals were 22% off, mostly too high, which passes, but is no better than guessing one value for all (rev-vdW-DF2 was 30% off, mostly too low, and misses). Without Au and Ag r²SCAN+rVV10's error is 32%, which would miss. The 31 on bare oxides and graphite were 18% off, which passes (rev-vdW-DF2 was 29% off, and misses). The 20 prefactors of desorption were 1.5 decades off, mostly too high, which only just passes, but is no better than guessing one value for all. The 16 free-energy barriers to a first reaction on metals were 26% off, mostly too low, which misses (rev-vdW-DF2 was 26% off, mostly too low, and misses). The 14 free-energy barriers to a layer's decomposition on metals were 51% off, mostly too high, which misses, and is no better than guessing one value for all (rev-vdW-DF2 was 50% off, and misses). The worst was four times too high, in a perfect layer that left its fragments no free site, and 3 more layers gave no value. The 10 chances that a precursor reacts at a collision were 4.2 decades off, too high in 8, which misses, and is no better than guessing one value for all (rev-vdW-DF2 was 4.0 decades off, too high in 8, and misses). About half of those references are our estimates from the dose that saturates a face, whereas the calculation is for its best site. The 12 chances that H₂ or CH₄ reacts at a collision with a metal were 1.6 decades off, too high in 12, which passes (rev-vdW-DF2 was 1.0 decades off, too high in 10, and passes). The 43 full layers' densities were 27% off, which misses. On metals the outcome was right for 42 of 43 molecules that react on heating, and 18 of 27 that leave whole, which misses. Another 5 of its slowest cases hadn't ended. No rate was checked for a precursor of Mo, Ru or Hf, on a native oxide, or for any precursor on a layer. These are calculated steps on ideal slabs, and no forecast of whether or where a film grows, even where the methods agree. A rule that we built on such steps called 22 of 50 published cases of selective deposition rightly (44%), where always saying “no selectivity” gets 25."], "members": [{"member": "Cu₂O(100) with 5.6 bridging OH per nm² (a model of copper's native oxide)", "r²SCAN+rVV10": -0.75, "optB88-vdW": -0.76, "HSE06-D3(BJ)": -0.75}, {"member": "Si(100)-(2×1), with one H on each dimer atom", "note": "Our H-terminated Si(100) is taken to keep all its H, but a dimer's loss of H₂ costs only 2.2 eV on average in r²SCAN+rVV10. So a hot face has some bare dimers, whose reactions are left out, and can outweigh those that are given.", "r²SCAN+rVV10": -0.34, "rev-vdW-DF2": -0.33, "optB88-vdW": -0.46, "HSE06-D3(BJ)": -0.4, "ωB97M-V": -0.44}, {"member": "TiN(111), with a full layer of O in the places of the next N, and H on one O in three", "note": "Our oxidised TiN ends in a closed, ordered layer, in which each O is bonded to three Ti, with no terminal OH or open Ti. In r²SCAN+rVV10 at 250 °C, eight inhibitors reacted 3 to 26 decades more slowly on it than on our amorphous TiO₂, so a real, disordered oxide on TiN may be far more reactive.", "r²SCAN+rVV10": -0.79, "rev-vdW-DF2": -0.7, "optB88-vdW": -0.85}, {"member": "amorphous HfO₂ with 6.7 OH per nm²", "r²SCAN+rVV10": -1.22, "rev-vdW-DF2": -1.01, "optB88-vdW": -1.24, "HSE06-D3(BJ)": -1.23, "ωB97M-V": -1.28}, {"member": "amorphous MoO₃ with 4.1 OH per nm² (a model of molybdenum's native oxide)", "note": "D3's coefficients for Mo switch near these structures, by a step of about 0.17 eV for each such atom, so HSE06-D3(BJ)'s values are less sure.", "r²SCAN+rVV10": -1.07, "rev-vdW-DF2": -0.98, "optB88-vdW": -1.16, "HSE06-D3(BJ)": -0.93, "ωB97M-V": -0.99}, {"member": "amorphous SiO₂ with 4.1 OH per nm²", "r²SCAN+rVV10": -1.19, "rev-vdW-DF2": -1.14, "optB88-vdW": -1.36, "HSE06-D3(BJ)": -1.23, "ωB97M-V": -1.19}, {"member": "amorphous Si₃N₄ with 4.3 NH₂ and 4.3 NH per nm²", "r²SCAN+rVV10": -0.71, "optB88-vdW": -0.8, "HSE06-D3(BJ)": -0.74, "ωB97M-V": -0.75}, {"member": "amorphous WO₃ with 4.1 OH per nm² (a model of tungsten's native oxide)", "note": "D3's coefficients for W switch near these structures, by a step of about 0.13 eV for each such atom, so HSE06-D3(BJ)'s values are less sure.", "r²SCAN+rVV10": -1.08, "rev-vdW-DF2": -0.99, "optB88-vdW": -1.18, "HSE06-D3(BJ)": -0.99, "ωB97M-V": -1.06}, {"member": "bare C54-TiSi₂(001)", "note": "The bound molecule has a bond far longer than in the gas (C–O, by 21%), so it's only loosely called whole.", "r²SCAN+rVV10": -2.45, "rev-vdW-DF2": -2.27, "optB88-vdW": -2.32}, {"member": "bare Co(0001)", "r²SCAN+rVV10": -1.34, "rev-vdW-DF2": -1.03, "optB88-vdW": -1.06}, {"member": "bare Mo(110)", "r²SCAN+rVV10": -2.6, "rev-vdW-DF2": -2.31, "optB88-vdW": -2.25}, {"member": "bare Pt(111)", "r²SCAN+rVV10": -0.95, "rev-vdW-DF2": -0.64, "optB88-vdW": -0.68}, {"member": "bare Ru(0001)", "r²SCAN+rVV10": -1.67, "optB88-vdW": -1.28}, {"member": "bare TiN(100)", "r²SCAN+rVV10": -1.59, "rev-vdW-DF2": -1.19, "optB88-vdW": -1.39}, {"member": "bare W(110)", "r²SCAN+rVV10": -2.76, "rev-vdW-DF2": -2.35, "optB88-vdW": -2.26}, {"member": "hydroxylated monoclinic ZrO₂(-111), with 4.5 bridging OH per nm²", "note": "The face has rearranged under the bound molecule, in that 1 of its Zr–O bonds parted. The binding includes that, and no barrier to it was searched for.", "r²SCAN+rVV10": -1.24, "rev-vdW-DF2": -1.06, "optB88-vdW": -1.23, "HSE06-D3(BJ)": -1.23, "ωB97M-V": -1.23}, {"member": "methylated amorphous SiO₂ (a model of SiOCH), with 2.8 Si–CH₃ and 1.4 OH per nm²", "r²SCAN+rVV10": -0.84, "rev-vdW-DF2": -0.8, "optB88-vdW": -1.0, "HSE06-D3(BJ)": -0.9, "ωB97M-V": -0.87}, {"member": "β-Si₃N₄(0001) with 6.0 OH and 6.0 NH per nm²", "r²SCAN+rVV10": -0.78, "rev-vdW-DF2": -0.69, "optB88-vdW": -0.84, "HSE06-D3(BJ)": -0.75, "ωB97M-V": -0.79}]}, {"quantity": "the energy of the fastest reaction's top, from the reactants, in eV", "methods_and_checks": ["Plane-wave PAW DFT on slabs in the DFT code. Learned potentials proposed the structures, r²SCAN+rVV10 converged them, and any other method is a single point on those. Energies have no zero-point terms. The fastest of the searched reactions is taken for each member, by transition-state theory at 250 °C and 10 Pa, so its sort can change along the series. No rate can exceed the gas's collisions with a site. A star marks what is bound to the surface, and an amorphous face is one small patch, whose sites may not be typical. A product can fall back until its by-product leaves, or until a further step uses it up, which is assumed to take a second. An H atom that splits off an arriving molecule on a metal is assumed not to return. This method's transition states missed our check against measurements: r²SCAN+rVV10 put 18 of 19, mostly of small molecules on silicon and metals, lower against the gas than experiments do, and was off by 0.38 eV on average (76% of their mean size, or 3.7 decades in a rate at 250 °C), and rev-vdW-DF2 by 0.30 eV (59%). A second check judged r²SCAN+rVV10's mean errors by pass marks that we fixed beforehand. Its measurements are mostly of small molecules, and its desorptions mostly of weakly bound ones, near 200 K. The 55 free-energy barriers to desorption from metals were 22% off, mostly too high, which passes, but is no better than guessing one value for all (rev-vdW-DF2 was 30% off, mostly too low, and misses). Without Au and Ag r²SCAN+rVV10's error is 32%, which would miss. The 31 on bare oxides and graphite were 18% off, which passes (rev-vdW-DF2 was 29% off, and misses). The 20 prefactors of desorption were 1.5 decades off, mostly too high, which only just passes, but is no better than guessing one value for all. The 16 free-energy barriers to a first reaction on metals were 26% off, mostly too low, which misses (rev-vdW-DF2 was 26% off, mostly too low, and misses). The 14 free-energy barriers to a layer's decomposition on metals were 51% off, mostly too high, which misses, and is no better than guessing one value for all (rev-vdW-DF2 was 50% off, and misses). The worst was four times too high, in a perfect layer that left its fragments no free site, and 3 more layers gave no value. The 10 chances that a precursor reacts at a collision were 4.2 decades off, too high in 8, which misses, and is no better than guessing one value for all (rev-vdW-DF2 was 4.0 decades off, too high in 8, and misses). About half of those references are our estimates from the dose that saturates a face, whereas the calculation is for its best site. The 12 chances that H₂ or CH₄ reacts at a collision with a metal were 1.6 decades off, too high in 12, which passes (rev-vdW-DF2 was 1.0 decades off, too high in 10, and passes). The 43 full layers' densities were 27% off, which misses. On metals the outcome was right for 42 of 43 molecules that react on heating, and 18 of 27 that leave whole, which misses. Another 5 of its slowest cases hadn't ended. No rate was checked for a precursor of Mo, Ru or Hf, on a native oxide, or for any precursor on a layer. These are calculated steps on ideal slabs, and no forecast of whether or where a film grows, even where the methods agree. A rule that we built on such steps called 22 of 50 published cases of selective deposition rightly (44%), where always saying “no selectivity” gets 25."], "members": [{"member": "Cu₂O(100) with 5.6 bridging OH per nm² (a model of copper's native oxide)", "note": "butanal → butanal*, bound by its C and its O, with one of the face's OH pulled off it and onto the C.", "r²SCAN+rVV10": 0.03, "optB88-vdW": 0.12, "HSE06-D3(BJ)": 0.3}, {"member": "Si(100)-(2×1), with one H on each dimer atom", "note": "Si–H* + butanal → Si–(butanal·H)*. Our H-terminated Si(100) is taken to keep all its H, but a dimer's loss of H₂ costs only 2.2 eV on average in r²SCAN+rVV10. So a hot face has some bare dimers, whose reactions are left out, and can outweigh those that are given.", "r²SCAN+rVV10": 0.75, "rev-vdW-DF2": 0.73, "optB88-vdW": 0.68, "HSE06-D3(BJ)": 0.77, "ωB97M-V": 0.87}, {"member": "TiN(111), with a full layer of O in the places of the next N, and H on one O in three", "note": "O–H* + butanal → O–(butanal·H)*. Our oxidised TiN ends in a closed, ordered layer, in which each O is bonded to three Ti, with no terminal OH or open Ti. In r²SCAN+rVV10 at 250 °C, eight inhibitors reacted 3 to 26 decades more slowly on it than on our amorphous TiO₂, so a real, disordered oxide on TiN may be far more reactive.", "r²SCAN+rVV10": -0.39, "rev-vdW-DF2": -0.32, "optB88-vdW": -0.44}, {"member": "amorphous HfO₂ with 6.7 OH per nm²", "note": "butanal → C₄H₇O* + H*, as an enolate. Another reaction is quicker, but mostly turns back (butanal → butanal*, bound by its C and its O).", "r²SCAN+rVV10": -0.36, "rev-vdW-DF2": -0.16, "optB88-vdW": -0.28, "HSE06-D3(BJ)": -0.27, "ωB97M-V": -0.08}, {"member": "amorphous MoO₃ with 4.1 OH per nm² (a model of molybdenum's native oxide)", "note": "O–H* + butanal → O–(butanal·H)*. Its top is no saddle, but a structure on the way that stands in for one, so it's rough. D3's coefficients for Mo switch near these structures, by a step of about 0.17 eV for each such atom, so HSE06-D3(BJ)'s values are less sure.", "r²SCAN+rVV10": -0.55, "rev-vdW-DF2": -0.48, "optB88-vdW": -0.64, "HSE06-D3(BJ)": -0.29, "ωB97M-V": -0.25}, {"member": "amorphous SiO₂ with 4.1 OH per nm²", "note": "O–H* + butanal → O–(butanal·H)*.", "r²SCAN+rVV10": 0.0, "rev-vdW-DF2": 0.01, "optB88-vdW": -0.12, "HSE06-D3(BJ)": 0.12}, {"member": "amorphous Si₃N₄ with 4.3 NH₂ and 4.3 NH per nm²", "note": "butanal → C₄H₈O*, with new covalent bonds.", "r²SCAN+rVV10": 0.08, "rev-vdW-DF2": 0.12, "optB88-vdW": 0.09, "HSE06-D3(BJ)": 0.05, "ωB97M-V": 0.14}, {"member": "amorphous WO₃ with 4.1 OH per nm² (a model of tungsten's native oxide)", "note": "O–H* + butanal → O–(butanal·H)*. D3's coefficients for W switch near these structures, by a step of about 0.13 eV for each such atom, so HSE06-D3(BJ)'s values are less sure.", "r²SCAN+rVV10": -0.55, "rev-vdW-DF2": -0.48, "optB88-vdW": -0.58, "HSE06-D3(BJ)": -0.53, "ωB97M-V": -0.36}, {"member": "bare C54-TiSi₂(001)", "note": "butanal → C₄H₇O* + H*, by C–H scission. The bound molecule has a bond far longer than in the gas (C–O, by 21%), so it's only loosely called whole.", "r²SCAN+rVV10": -1.64, "rev-vdW-DF2": -1.56, "optB88-vdW": -1.53}, {"member": "bare Co(0001)", "note": "butanal → C₄H₇O* + H*, by C–H scission.", "r²SCAN+rVV10": -1.11, "rev-vdW-DF2": -0.89, "optB88-vdW": -0.85}, {"member": "bare Mo(110)", "note": "butanal → C₄H₇O* + H*, by C–H scission.", "r²SCAN+rVV10": -2.32, "rev-vdW-DF2": -2.04, "optB88-vdW": -1.96}, {"member": "bare Pt(111)", "note": "butanal → C₄H₇O* + H*, by C–H scission.", "r²SCAN+rVV10": -0.83, "rev-vdW-DF2": -0.53, "optB88-vdW": -0.54}, {"member": "bare Ru(0001)", "note": "butanal → C₄H₇O* + H*, by C–H scission.", "r²SCAN+rVV10": -1.56, "rev-vdW-DF2": -1.21, "optB88-vdW": -1.06}, {"member": "bare TiN(100)", "note": "butanal → C₄H₇O* + H*, by C–H scission, on the face's metal atoms.", "r²SCAN+rVV10": -0.45, "optB88-vdW": -0.33}, {"member": "bare W(110)", "note": "butanal → C₄H₇O* + H*, by C–H scission.", "r²SCAN+rVV10": -2.42, "rev-vdW-DF2": -2.02, "optB88-vdW": -1.9}, {"member": "hydroxylated monoclinic ZrO₂(-111), with 4.5 bridging OH per nm²", "note": "butanal → C₄H₈O*, with new covalent bonds. A path with no barrier was found. Its path starts from a shallow minimum 0.61 eV above the bound molecule in r²SCAN+rVV10, so a molecule that has settled needs at least that much. The face has rearranged under the bound molecule, in that 1 of its Zr–O bonds parted. The binding includes that, and no barrier to it was searched for."}, {"member": "methylated amorphous SiO₂ (a model of SiOCH), with 2.8 Si–CH₃ and 1.4 OH per nm²", "note": "O–H* + butanal → O–(butanal·H)*.", "r²SCAN+rVV10": 0.85, "rev-vdW-DF2": 0.79, "optB88-vdW": 0.6, "HSE06-D3(BJ)": 0.91, "ωB97M-V": 0.96}, {"member": "β-Si₃N₄(0001) with 6.0 OH and 6.0 NH per nm²", "note": "O–H* + butanal → O–(butanal·H)*. Its top has no imaginary vibration among the atoms that were moved, so it's very flat, or needs more of the face to move.", "r²SCAN+rVV10": -0.05, "rev-vdW-DF2": 0.02, "optB88-vdW": -0.08, "HSE06-D3(BJ)": 0.03, "ωB97M-V": 0.08}]}, {"quantity": "the fastest reaction's barrier from the bound molecule, in eV"}, {"quantity": "the fastest reaction's effective free-energy barrier G at 250 °C and 10 Pa, in eV, such that its rate for a site is (kT/h) exp(−G/kT)"}]}